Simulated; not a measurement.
{"formula": "Ba2PdZn6", "space_group": "P-3m1", "property": "optical response and colour of a metal", "method": {"name": "r²SCAN", "program": "dft", "known_error": "In our tests on 21 metals, its reflectance near 633 nm missed the measured one by 4 percentage points in the median, but by 19 to 28 in copper, TiN and AuAl₂, and in an earlier test by 38 in VN."}, "notes": ["The spectrum is that of independent particles, without local fields or spin–orbit coupling. The free electrons' damping isn't calculated, but taken as 0.1 eV. The transitions between bands are smeared by 0.1 eV, and their lifetimes, which would smooth peaks and dips, are left out.", "A reflectance is a flat surface's at normal incidence, and the colour is that of its mirror reflection in daylight. They and ε are means over polarisations. The film is free-standing and has that mean ε, and the sunlight is AM1.5G. The sphere is far smaller than the wavelength, and a value for a range is a mean over photon energy.", "The lowest plasmon is taken as the first energy at which ε₁ rises through zero with an ε₂ under 2, or under 5 if that zero is sharp. The strongest peak of energy loss can lie far higher. Over 8 eV ε₁ often grazes zero, so the plasmon can be many eV wide, and another zero could have counted. Its energy hasn't been tested against measurement."], "structure": {"cell": {"a": 6.405, "c": 5.871}, "sites": [["Ba", "2d", "1/3", "2/3", 0.1716], ["Pd", "1a", 0, 0, 0], ["Zn", "6i", 0.1529, 0.8471, 0.6682]], "relaxed_in": "r²SCAN", "starting_structure": "a calculated one from the Alexandria database"}, "values": {"unscreened_plasma_energy_of_free_electrons_eV": 4.3, "least_unscreened_plasma_energy_over_polarisations_eV": 4.14, "polarisation_of_plasmon_and_onset": "along c", "lowest_plasmon_eV": 10.1, "interband_onset_eV": null, "reflectance_percent": {"450 nm": 58, "550 nm": 63, "633 nm": 67, "650 nm": 67}, "permittivity_at_633_nm": {"ε1": -10, "ε2": 15}, "interband_ε2": {"0.5 eV": 74, "0.75 eV": 45, "1 eV": 33, "1.25 eV": 25, "1.5 eV": 22, "2 eV": 14, "3 eV": 6.6, "5 eV": 3.6}, "plasmonic_quality_−ε1/ε2_at_633_nm": 0.7, "colour_CIELAB": {"L*": 84, "a*": 1, "b*": 5, "C*": 5}, "sunlight_absorbed_by_an_opaque_piece_percent": 33, "daylight_through_a_10_nm_film_percent": 32, "width_of_hyperbolic_range_eV": 0.0, "absorption_of_a_small_sphere_in_water_um2_per_um3": {"400 to 700 nm": 26, "700 to 1350 nm": 5.0}, "mean_interband_ε2_from_800_to_2500_nm": 36}, "ground_state": {"method": "r²SCAN", "program": "dft", "energy_above_hull_meV_per_atom": 133, "magnetic_order": "none"}, "notes_on_the_results": {"notes": ["The free electrons' plasma energy is 4.30 eV (4.1 across c and 4.6 along c). The plasmon is given for light polarised along c, where the crystal conducts best. With the transitions between bands, the lowest plasmon lies at 10.10 eV, where that polarisation's ε₁ rises through zero and ε₂, with the free electrons' part, is 0.80.", "For light polarised along c, the ε₂ of the transitions between bands is already over 1 at 0.3 eV, the lowest energy that is looked at, so no onset is given. A clear window, in which it stays under 1 just above the plasmon, is looked for only where the plasmon lies under 5 eV.", "At 633 nm, by axis, ε is −8.6 + 17i across c and −14 + 10i along c. Depending on the polarisation, it reflects 63% across c and 75% along c, a contrast of 12 points.", "The absorption of a small sphere of it in water has no strong, clear peak between 0.5 and 5 eV, but rises to 132 μm² per μm³ by 5 eV. The sphere's plasmon needs ε₁ near −3.5 and a small ε₂."]}, "run_times": {"this_property": ["r²SCAN single point with independent-particle optics (9 atoms, 384 k-points, 131 bands, k·p interpolation between the k-points): 2.7 min on 4 vCPUs (Intel Xeon)."]}}